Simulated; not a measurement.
{"formula": "CaLa5Ga3", "space_group": "P6_3/mcm", "property": "relaxed structure and formation energy", "method": {"name": "r²SCAN", "program": "dft", "known_error": "On alloys and other crystals with few anions or none in our tests, it missed measured formation enthalpies by 0.05 eV per atom and volumes by 1.5% on average. Its competing phases and elements may have used any of our builds. Put on one zero, their energies agreed within 0.13 meV per atom in nine of ten, but about one magnetic run in fifty ended in another state."}, "notes": ["A learned potential took the relaxation's first steps, and DFT finished it. No distortion of lower symmetry was looked for, except any that an order of spins or orbitals brings, so the crystal may be unstable against one.", "The hull is built from a list of measured and predicted phases of these elements, in the same method. Most of those were relaxed by a learned potential and then loosely by DFT, which in a few left the potential's cell as it was.", "The states at the Fermi level are averaged over about 0.1 eV.", "A label such as La1 counts that element's sites, in the structure's order.", "The formation energy is relative to fcc Ca, double hcp La and α-Ga.", "Our list of phases has no other structure of this formula, so none was compared."], "structure": {"cell": {"a": 9.321, "c": 6.954}, "sites": [["Ca", "2b", 0, 0, 0], ["La", "4d", "1/3", "2/3", 0], ["La", "6g", 0.3372, 0, 0.25], ["Ga", "6g", 0.6745, 0, 0.25]], "relaxed_in": "r²SCAN", "before_relaxation": {"source": "a calculated one from the Alexandria database", "space_group": "P6_3/mcm", "cell": {"a": 9.35, "c": 6.932}, "sites": [["Ca", "2b", 0, 0, 0], ["La", "4d", "1/3", "2/3", 0], ["La", "6g", 0.3372, 0, 0.25], ["Ga", "6g", 0.6734, 0, 0.25]]}}, "values": {"formation_energy_eV_per_atom": -0.466, "energy_above_hull_meV_per_atom": 38, "cohesive_energy_eV_per_atom": 3.83, "band_gap_eV": 0.0, "states_at_fermi_level_per_eV_per_atom": 0.84, "unenhanced_sommerfeld_coefficient_mJ_per_K2_per_mol_of_atoms": 1.98, "density_g_per_cm3": 5.99, "volume_Å3_per_atom": 29.06, "magnetic_order": "none", "dimensions_of_bonding": 3, "is_polar": false, "nearest_neighbours_Å": {"La–Ga": 3.09, "Ca–Ca": 3.48, "La–La": 3.48}, "neighbours": {"Ca": "2 Ca at 3.48 Å, 6 Ga at 3.50 Å and 6 La at 3.59 Å", "La1": "8 La (2 at 3.48 and 6 at 3.54 Å) and 6 Ga at 3.59 Å", "La2": "5 Ga (2 at 3.09, 1 at 3.14 and 2 at 3.48 Å), 4 La at 3.54 Å and 2 Ca at 3.59 Å", "Ga": "9 La at 3.09 to 3.59 Å and 2 Ca at 3.50 Å"}, "lowest_mixture_of_other_formulas": [{"formula": "La5Ga3", "space_group": "P4/ncc", "share_of_atoms": 0.444, "formation_energy_eV_per_atom": -0.557, "structure_is_from": "the Materials Project"}, {"formula": "CaLaGa", "space_group": "P6_3/mmc", "share_of_atoms": 0.333, "formation_energy_eV_per_atom": -0.516, "structure_is_from": "Alexandria"}, {"formula": "La3Ga", "space_group": "P2_1/c", "share_of_atoms": 0.222, "formation_energy_eV_per_atom": -0.38, "structure_is_from": "our own calculations"}], "energy_above_that_mixture_meV_per_atom": 38}, "notes_on_the_results": {"notes": ["No lower state came from starting with parallel or opposed spins. The first, coarse run had moments, which died in the relaxation."]}, "run_times": {"relaxation_and_ground_state": ["The learned potential PET-MAD, first guess at the structure, which DFT may not use (18 atoms): 18 s on 4 vCPUs (AMD EPYC).", "r²SCAN single point, 9 runs (18 atoms): from 26 s (80 k-points, light settings) to 2.1 min (80 k-points, spin-polarised, light settings) on 4 vCPUs (Intel Xeon), summing to 11 min.", "r²SCAN single point, 3 runs (spin-polarised, light settings): from 10 s (18 atoms, 80 k-points) to 31 s (36 atoms, 48 k-points) on 16 vCPUs (AMD EPYC), summing to 61 s.", "r²SCAN relaxation, 2 runs (18 atoms, 96 k-points, spin-polarised, 5 steps): 42 to 44 s each on 16 vCPUs (Intel Xeon).", "r²SCAN single point with band energies (18 atoms, 150 k-points, bands at 68 k-points): 32 s on 16 vCPUs (AMD EPYC).", "Together these used 93 vCPU-minutes."]}}